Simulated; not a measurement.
{"film": "amorphous InGaZnO₄ (cooled at 270 K/ps)", "defect": "one added H", "series": "Added H atoms in amorphous InGaZnO₄ (cooled at 270 K/ps), from site to site", "method": "Plane-wave PAW DFT in our DFT code, at the one k-point (¼, ¼, ¼) and at the film's own fixed lattice. r²SCAN found the structures, with the middle of a smooth cutoff at 330 eV in the searches and then at 540 eV. HSE06, DD-PBE0 and HISS are single points at those structures, at 510 eV. DD-PBE0 has 1/ε∞ = 0.279 of exact exchange, by the film's calculated ε∞, and HISS is a double range-separated hybrid. An even number of electrons was relaxed without spin, and then tested for a lower magnetic state in r²SCAN, but in the hybrids only at saddles with a narrow gap. \"HSE06, relaxed\" is no single point, but has each structure converged again in HSE06. At each charge DFT relaxed starting structures about the site, and for a full shell that stayed there a learned potential proposed more. The lowest form at the site was taken, which needn't be the lowest in the cell. Where hops were searched, it then settled, step by step, into any lower minimum that it reaches with its electrons kept, either over less than 0.2 eV or, if that minimum is no hop away, by a way no higher than its lowest hop. Values are for the settled form unless they say otherwise. H was searched throughout one sphere, of radius 3.5 Å about an O, so its forms lie at different places. At +1 it's a hydroxyl. At −1 it was searched as H⁻ on metal, and separately as a hydroxyl beside two electrons that metals trap within 4.2 Å of the H, and a level takes the lower of those in each method unless it says otherwise. That second search mostly began by drawing two metals together as the O between them made way. It had no learned potential, hops or settling, so how fast its form arises is unknown, and charge 0 wasn't started from it. A formation energy has the Fermi level at the conduction edge, counts O from ½O₂ and H from ½H₂ at rest, and has Kumagai and Oba's correction for a charge's images. A level (q/q′) is the Fermi level at which those charges tie. Levels are counted from the same method's conduction edge in the perfect cell, with its atoms at rest, so a negative one is in the gap and a positive one in the band. That edge is at Γ, from a 2×2×2 mesh. Electrons that spread over more than a quarter of the atoms are the band's, and give no value. Atoms' shares and charges, lengths and harmonic wavenumbers are r²SCAN's. A free energy adds the ideal gas and three modes for each atom that comes or goes, and no other change in the film's vibrations or edges. To see whether the glass itself had relaxed, each full shell's form was undone, with any missing O put back in the best of up to 25 holes. A form one hop away wasn't, and may include such a gain. It's the end of one of the lowest few hops, and others may end lower. In, Ga and Zn count as bonded to O within 2.65, 2.35 and 2.5 Å, and to H within 2.45, 2.2 and 2.25. A bond to O is broken or made if it passes that by 0.15 Å on both sides. Coordinates are in Å from the O, the vacant site, the H or the middle of two H.", "film's_making": "The film is modelled by 8 cubic, periodic and stoichiometric cells of 168 atoms, with no surface and no hydrogen of their own. A learned potential cooled each from a melt, at 270 K/ps from 1,900 to 700 K, at no pressure. r²SCAN relaxed the cells to zero pressure, though a cube keeps a shear stress of about 1 GPa, and aged them: it put a vacancy (neutral, and +2) or a proton at each O, or a hydride beside each metal atom, relaxed, undid that and relaxed again, and kept any form that was over 0.04 eV lower with no O–O or metal–metal bond. A wider search can still find lower ones. A sputtered or ALD film isn't made so, and its structure may differ.", "known_errors": "At 34 sites r²SCAN's search was repeated with twice the effort and another seed. Of their 60 forms, 49 kept their energy within 0.05 eV. Seven came out lower, by up to 0.4 eV (about 30% of r²SCAN's gap), and four higher, by up to 0.75. Forms in five compositions were relaxed again in cells eight times as large, in r²SCAN at the lower cutoff and with no new search. Some bare vacancies then gave their electrons to the band, and fell by 0.4 to 1.5 eV (30% of r²SCAN's gap or more), so the small cell can hold forms that a film wouldn't. They were all three neutral ones whose filled level lay within 0.3 eV of the conduction edge, three of 13 from there to 0.7, and seven of nine at +1 within 0.6, but none of 13 deeper forms. With electrons kept at the defect, 39 levels moved by 0.05 eV (root mean square; 4% of that gap), and 81 formation energies by 0.06, but 20 others, in which more than five atoms move over 0.5 Å, by 0.18 (15%). At the same structures, 16 r²SCAN levels differed in VASP by 0.04 eV, and 40 formation energies by 0.07 (root mean squares; 3 and 5% of the gap). From each method's conduction edge, 29 levels lay on average 0.57 eV higher in r²SCAN than in the RPA with G₀W₀'s edge, and 0.40 higher in HSE06 (19 and 14% of G₀W₀'s gap). DD-PBE0's and HISS's differed from the RPA's by 2 and 5% of it (root mean squares), though their gaps are 17% wider. Those tests were made before the hydroxyl was searched at −1. With about twice the starts its energy stayed within 0.05 eV at 17 of 24 sites, fell at six, by up to 0.3 eV (about 25% of r²SCAN's gap), and rose at one, by 0.4. A site then also starts from the whole cell's other minima, which lowered about one in eight, by a median of 0.3 eV and up to 1.2. Others may be missed by as much. In cells eight times as large, 20 forms with two electrons trapped beside one H were relaxed again too. Five of the nine whose filled level lay over r²SCAN's conduction edge or within 0.3 eV of it gave them to the band, but none of 11 deeper ones. With their electrons kept, their levels moved by 0.05 eV (root mean square; 3% of r²SCAN's gap). With the hydroxyl, 13 r²SCAN levels differed in VASP by 0.02 eV (2% of the gap), and 11 lay on average 0.57 eV over the RPA's, HSE06's 0.36 over, DD-PBE0's 0.04 under and HISS's 0.06 over (19, 12, 1 and 2% of G₀W₀'s gap). The correction for images puts its whole charge at the H, which by a model of two point charges lowers its level by about 0.02 eV.", "lab_check": "We found no measured thermodynamic level or formation energy of this defect in an amorphous film, so those and their trends with composition are unchecked. r²SCAN and HSE06 make H a shallow donor in crystalline ZnO, In₂O₃ and β-Ga₂O₃, as H or muonium is observed to be, while DD-PBE0 and HISS put its (+1/−1) level 0.3 eV under β-Ga₂O₃'s conduction edge. In dense amorphous InGaZnO₄ each method makes the lowest H⁺ stabler than the lowest H⁻ up to the conduction edge, in all eight cells, and in HSE06 no neutral atom was stable at any of 58 sites, as measured carriers and muons imply. A hydroxyl beside two trapped electrons, which was searched after that check, is stabler than the cell's lowest H⁺ at the edge in one of them in DD-PBE0 and HISS, and in none in r²SCAN or HSE06. With no bar set, H⁻'s filled level there (at the 50 or so sites where it stood out from the valence band) was on average 27% shallower in HSE06 than a measured state that grows with H but may be OH's, and 3 to 6% deeper in HISS and DD-PBE0. Five of hydrogen's harmonic wavenumbers in crystalline ZnO and In₂O₃ were 5.3% from measured ones in r²SCAN (root mean square, with the stretches' anharmonicity taken out), which just misses our bar of 5%. HSE06's gap of amorphous InGaZnO₄ is 21% under measured ones, and DD-PBE0's and HISS's are 8 to 9% over.", "cell": {"atoms": "In24 Ga24 Zn24 O96", "side_Å": 13.06, "film's_density_g/cm³": 5.75}, "site": "cell 1, site 146, an O that was chosen at random, apart from its cell's others", "cell's_gap_eV": {"r²SCAN": 1.52, "HSE06": 2.63, "DD-PBE0": 3.61, "HISS": 3.57, "HSE06, relaxed": 2.67}, "calculated_static_permittivity_in_the_correction": 12.3, "charges": [{"charge": "+1", "starting_structures": "55, of which 13 went to another place or bonding", "hydrogen_is": "a hydroxyl", "hydrogen": [{"nearest_O_Å": 0.983, "next_O_Å": 2.11, "between_those_O_Å": 3.09, "nearest_O's_metals": "Ga at 2.00 Å (4 O), Zn at 2.04 Å (4 O), Zn at 2.10 Å (4 O)", "Bader_charge_e": 0.6}], "from_the_chosen_site_Å": 2.46, "film's_change": {"furthest_move": "O by 1.88 Å", "move_over_0.5_Å": "6 O, 2 In and 1 Zn", "bonds_broken": "2 In–O, 1 Ga–O and 2 Zn–O", "bonds_made": "3 In–O and 3 Zn–O"}, "atoms_within_3.5_Å_xyz": "H 0.00 0.00 0.00; O 0.18 0.87 -0.41; O -0.60 -1.88 0.75; Zn 2.18 0.96 0.01; Ga -1.14 0.85 -1.91; O 2.24 -1.10 -0.09; Zn -1.16 2.24 0.44; O -1.01 -0.87 -2.30; O -1.44 1.31 2.08; Zn 1.05 -2.71 -0.13; O 2.06 0.93 2.03; O -2.47 1.64 -0.98; Zn -2.76 -0.16 1.52; Zn 0.32 1.02 2.97; In -1.81 -2.54 -0.90; In 2.18 -1.24 2.09; O -3.21 -1.14 -0.13; O 0.37 -1.03 3.25; Ga -1.03 -2.09 2.55", "H's_wavenumbers_cm⁻¹": [3431, 1140, 822], "formation_energy_eV": {"r²SCAN": -0.87, "HSE06": -0.53, "DD-PBE0": -0.11, "HISS": -0.12, "HSE06, relaxed": -0.49}, "of_which_the_images'_correction_in_r²SCAN_eV": 0.11}, {"charge": "0", "searched_without": "any start from the hydroxyl beside trapped electrons, which with one electron may be a form too, and the lowest", "starting_structures": "2, of which 2 gave electrons to the conduction band", "no_form": "r²SCAN found none here, and the hybrids weren't tried."}, {"charge": "−1", "searched_as": "H⁻ on metal", "starting_structures": "45, of which 18 went to another place or bonding and 4 gave electrons to the conduction band", "hydrogen_is": "H on metal", "hydrogen": [{"nearest_O_Å": 2.387, "its_metals": "Ga at 1.57 Å (3 O), Ga at 2.03 Å (4 O)", "Bader_charge_e": -0.45}], "from_the_chosen_site_Å": 3.83, "film's_change": {"furthest_move": "O by 0.99 Å", "move_over_0.5_Å": "2 O and 2 Zn", "bonds_broken": "2 Ga–O and 2 Zn–O", "bonds_made": "3 Zn–O"}, "atoms_within_3.5_Å_xyz": "H 0.00 0.00 0.00; Ga 0.05 1.54 0.31; Ga -0.31 -0.79 -1.85; O -1.16 -1.97 -0.68; O 0.38 0.75 -2.46; In -0.93 -2.02 1.39; O 1.31 1.84 1.63; O -1.44 2.18 1.22; O 0.51 2.92 -0.86; O -2.27 -0.55 2.05; O 1.34 -1.72 -2.28; O 1.10 -2.98 0.69; O 0.30 -1.40 2.98", "H's_wavenumbers_cm⁻¹": [1859, 809, 548], "formation_energy_eV": {"r²SCAN": 0.98, "HSE06": 0.91, "DD-PBE0": 0.48, "HISS": 0.48, "HSE06, relaxed": 0.88}, "of_which_the_images'_correction_in_r²SCAN_eV": 0.09, "a_lower_form_one_hop_away": {"hop": "H moves among the metals", "barrier_in_r²SCAN_eV": 0.31, "formation_energy_eV": {"r²SCAN": 0.79, "HSE06": 0.65, "DD-PBE0": 0.24, "HISS": 0.27, "HSE06, relaxed": 0.62}}, "to_add_for_a_free_energy_eV": {"for its H, against 0.05 bar of H₂": {"100 °C": 0.31}}}, {"charge": "−1", "searched_as": "a hydroxyl beside two trapped electrons", "starting_structures": "97, of which 45 gave electrons to the conduction band, 5 went to another place or bonding and 5 trapped their charge elsewhere in the film", "hydrogen_is": "a hydroxyl", "hydrogen": [{"nearest_O_Å": 0.979, "next_O_Å": 2.11, "between_those_O_Å": 3.09, "nearest_O's_metals": "Zn at 2.04 Å (4 O), Zn at 2.08 Å (4 O), Ga at 2.17 Å (3 O)", "Bader_charge_e": 0.59}], "trapped_electrons": {"of_the_highest_filled_level": "Ga with 3 O has 23% (and gains 0.84 e), Ga with 4 O has 10% (and gains 0.31 e)", "closest_of_those_metals": "Ga–Ga at 2.53 Å, against 3.24 in the perfect film"}, "from_the_chosen_site_Å": 2.49, "film's_change": {"furthest_move": "O by 1.37 Å", "move_over_0.5_Å": "3 O, 2 Zn and 1 Ga", "bonds_broken": "2 Ga–O and 2 Zn–O", "bonds_made": "3 Zn–O"}, "atoms_within_3.5_Å_xyz": "H 0.00 0.00 0.00; O 0.20 0.85 -0.45; O -0.61 -1.83 0.86; Zn 2.16 1.00 0.09; O 2.24 -1.06 0.03; Zn -1.17 2.20 0.36; Ga -1.24 0.76 -2.08; O -1.38 1.35 2.10; Zn 1.05 -2.66 0.03; O -2.48 1.61 -0.99; Zn -2.71 -0.11 1.60; O 2.12 0.99 2.13; Zn 0.36 1.08 3.03; In -1.89 -2.61 -0.66; In 2.28 -1.17 2.21; O -3.23 -1.10 -0.02; O 0.44 -0.96 3.32; Ga -1.00 -2.01 2.68", "H's_wavenumbers_cm⁻¹": [3485, 1074, 827], "trapped_electrons'_Kohn–Sham_level_eV": {"r²SCAN": -0.46, "HSE06": -1.12, "DD-PBE0": -2.01, "HISS": -1.71, "HSE06, relaxed": -1.18}, "formation_energy_eV": {"r²SCAN": 0.57, "HSE06": 0.48, "DD-PBE0": 0.08, "HISS": 0.24, "HSE06, relaxed": 0.45}, "of_which_the_images'_correction_in_r²SCAN_eV": 0.06, "relaxed_at_+1,_in_r²SCAN_at_the_lower_cutoff": {"over_the_form_given_at_+1_eV": 0.15, "film's_furthest_atom_from_its_first_place_Å": 0.29}}], "level_(+1/−1)_from_the_conduction_edge_eV": {"r²SCAN": 0.72, "HSE06": 0.5, "DD-PBE0": 0.09, "HISS": 0.18, "HSE06, relaxed": 0.47}, "that_level_with_each_form_at_−1_eV": {"searched as H⁻ on metal": {"r²SCAN": 0.93, "HSE06": 0.72, "DD-PBE0": 0.29, "HISS": 0.3, "HSE06, relaxed": 0.68}, "searched as a hydroxyl beside two trapped electrons": {"r²SCAN": 0.72, "HSE06": 0.5, "DD-PBE0": 0.09, "HISS": 0.18, "HSE06, relaxed": 0.47}}, "that_level_with_the_lower_forms_one_hop_away_eV": {"r²SCAN": 0.72, "HSE06": 0.5, "DD-PBE0": 0.09, "HISS": 0.18, "HSE06, relaxed": 0.47}, "stable_charge_at_the_conduction_edge,_before_any_hop": {"r²SCAN": "+1", "HSE06": "+1", "DD-PBE0": "+1", "HISS": "+1", "HSE06, relaxed": "+1"}, "those_methods_agree_on_it": true, "notes": ["In the first form at −1, it settled outside the places or the bonding that were searched, and the values are for where it went."], "note_on_the_runs": "A run of rough relaxations has up to four, with the time of all and the steps of the longest.", "run_times": ["rough r²SCAN relaxations of a search, in our DFT code, 33 runs (168 to 169 atoms): 43 to 416 s each on 8 vCPUs (AMD EPYC, Intel Xeon).", "relaxations with a learned potential, and not DFT, 2 runs (169 atoms): 6 to 7 s each on one shared H100.", "r²SCAN relaxation and single point, in our DFT code, 6 runs (168 to 169 atoms): 183 to 378 s each on 8 vCPUs (AMD EPYC, Intel Xeon).", "single points in HSE06, DD-PBE0, HISS, with the search for lower states, in our DFT code, 3 runs (168 to 169 atoms): 38 to 71 s each on one H200.", "HSE06 relaxation and single point, in our DFT code, 3 runs (168 to 169 atoms): 21 to 26 s each on one H200.", "r²SCAN force constants by finite differences, in our DFT code, 3 runs (169 atoms): 249 to 379 s each on 8 vCPUs (AMD EPYC).", "the molecule H₂ in each method, in our DFT code (2 atoms): 52 s on one H200.", "rough r²SCAN relaxations of a search, in our DFT code, 27 runs (168 to 169 atoms): 182 to 1,829 s each on 4 vCPUs (AMD EPYC, Intel Xeon).", "single points in HSE06, DD-PBE0, HISS, with the search for lower states, in our DFT code (169 atoms): 44 s on one H100.", "HSE06 relaxation and single point, in our DFT code (169 atoms): 24 s on one H100.", "r²SCAN relaxation and single point, in our DFT code (168 atoms): 14 s on one H100.", "single points in r²SCAN, HSE06, DD-PBE0, HISS, with the search for lower states, in our DFT code (168 atoms): 129 s on one H100.", "single points in HSE06, with the search for lower states, in our DFT code (168 atoms): 36 s on one H200."]}